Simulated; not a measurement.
{"formula": "La3YV4O16", "space_group": "C222", "property": "spin–orbit splittings at the band edges", "method": {"name": "r²SCAN with spin–orbit coupling", "program": "dft", "known_error": "In our tests on 11 semiconductors with no atom heavier than tellurium, r²SCAN's split-off energies were typically 5% under the measured ones (in Carrier and Wei, arXiv:cond-mat/0403409), while its gaps are usually too narrow, and its spin splittings have had only one test against measurement (Sakano et al., arXiv:1205.3005)."}, "notes": ["The bands, and so the gap, were made self-consistent with spin–orbit coupling, with no atom moved.", "Coordinates of k are in the reciprocal axes of the conventional cell.", "The remaining notes are on the crystal's structure and ground state.", "In our tests on thirteen oxides of pentavalent V, the gap in r²SCAN was from 13% narrower than the measured one to 30% wider, and more often wider."], "structure": {"cell": {"a": 6.484, "b": 10.388, "c": 10.491}, "sites": [["La", "2a", 0, 0, 0], ["La", "4k", 0.25, 0.25, 0.2551], ["Y", "2c", 0.5, 0, 0.5], ["V", "2b", 0, 0.5, 0], ["V", "2d", 0, 0, 0.5], ["V", "4k", 0.25, 0.25, 0.7393], ["O", "8l", 0.085, 0.1609, 0.8305], ["O", "8l", 0.0845, 0.3429, 0.6507], ["O", "8l", 0.1677, 0.4101, 0.0885], ["O", "8l", 0.1732, 0.0874, 0.4128]], "relaxed_in": "r²SCAN", "starting_structure": "a guess, made by putting other elements into another crystal's structure, and relaxing or resizing it with learned potentials"}, "values": {"r²SCAN_gap_without_the_coupling_eV": 3.42, "r²SCAN_gap_with_the_coupling_eV": 3.42, "valence_top_at": "zone-boundary point k = (0.5, 0.5, 0.5)", "conduction_bottom_at": "Γ", "valence_spin_splitting_meV": 0, "valence_spin_splitting_coefficient_α_eV_Å": "under 0.05", "conduction_spin_splitting_meV": 0, "conduction_spin_splitting_coefficient_α_eV_Å": "under 0.05"}, "ground_state": {"method": "r²SCAN", "program": "dft", "energy_above_hull_meV_per_atom": 8, "magnetic_order": "none"}, "notes_on_the_results": {"notes": ["Without the coupling, neither edge is a threefold level that lies clear of the other bands, so no split-off energy is given.", "Spins at the valence edge: the band's two branches lie within 1 meV of each other. Near the zone-boundary point k = (0.5, 0.5, 0.5) they have no splitting that is linear in k, or one with a coefficient under 0.05 eV Å. The fit gives about 0.024, which is too small to be resolved here.", "Spins at the conduction edge: the band's two branches lie within 1 meV of each other. Near Γ they have no splitting that is linear in k, or one with a coefficient under 0.05 eV Å."]}, "run_times": {"this_property": ["r²SCAN+SOC single point with band energies (24 atoms, 32 k-points, with a search for the band edges over many further k-points): 3.1 min on 16 vCPUs (Intel Xeon)."]}}